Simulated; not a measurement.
{"formula": "Ca3Mg2In", "space_group": "Cmmm", "property": "electric field gradients and quadrupole couplings", "method": {"name": "r²SCAN", "program": "dft", "known_error": "In our tests on 74 crystals, 83 quadrupole couplings of various elements lay typically 10% from the measured ones, and within 25% four times in five, though small ones can be far off."}, "notes": ["The gradients are for atoms at rest. Vzz is the tensor's principal value of largest size. A coupling is the size of eQVzz/h, for the isotope's tabulated quadrupole moment Q (Stone, IAEA, INDC(NDS)-0833, 2021). A site's number counts its element's sites in the structure's order.", "Spin–orbit coupling is left out, which can move the gradients at and beside In. In our tests it moved some heavy elements' by next to nothing, and Bi's in Bi₂Se₃ by over half."], "caution": "Some of these results are doubtful; see the notes after them.", "structure": {"cell": {"a": 5.484, "b": 16.548, "c": 3.967}, "sites": [["Ca", "2a", 0, 0, 0], ["Ca", "4i", 0, 0.3396, 0], ["Mg", "4j", 0, 0.1718, 0.5], ["In", "2c", 0.5, 0, 0.5]], "relaxed_in": "r²SCAN", "starting_structure": "a calculated one from the Alexandria database"}, "values": {"sites": {"Ca1": {"Vzz_1e21_V_per_m2": -0.71, "asymmetry": 0.67, "isotope": "43Ca", "quadrupole_coupling_size_MHz": 0.703, "highest_NQR_line_MHz": 0.143}, "Ca2": {"Vzz_1e21_V_per_m2": 0.49, "asymmetry": 0.42, "isotope": "43Ca", "quadrupole_coupling_size_MHz": 0.484, "highest_NQR_line_MHz": 0.102}, "Mg": {"Vzz_1e21_V_per_m2": -0.39, "asymmetry": 0.43, "isotope": "25Mg", "quadrupole_coupling_size_MHz": 1.9, "highest_NQR_line_MHz": 0.551}, "In": {"Vzz_1e21_V_per_m2": 4.05, "asymmetry": 0.0, "Vzz_axis": "along c", "isotope": "115In", "quadrupole_coupling_size_MHz": 75.5, "highest_NQR_line_MHz": 12.6}}}, "ground_state": {"method": "r²SCAN", "program": "dft", "energy_above_hull_meV_per_atom": 37, "magnetic_order": "none"}, "notes_on_the_results": {"notes": ["By Löwdin's projections, In's p orbital along the axis of Vzz holds 0.81 electrons, and the two across it 1.05 each on average. These counts move charge from anions to cations, so they compare only between sites with like neighbours, and to about 0.03 electron. In our tests such counts followed large changes of a gradient, but not always those of about 10%.", "At Ca1, Ca2 and Mg, a coarser mesh of k-points may change the gradient by up to a quarter, or by 0.04 × 10²¹ V/m² where it is small."]}, "run_times": {"this_property": ["r²SCAN single point with electric field gradients, 2 runs (6 atoms): 7 s (1,080 k-points) and 12 s (2,100 k-points) on 16 vCPUs (AMD EPYC).", "r²SCAN single point (6 atoms, 486 k-points): 17 s on 4 vCPUs (AMD EPYC).", "Together these used 6.2 vCPU-minutes."]}}